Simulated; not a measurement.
{"formula": "Bi2W3O10(TeO3)2", "space_group": "C2/c", "property": "spin–orbit splittings at the band edges", "method": {"name": "r²SCAN with spin–orbit coupling", "program": "dft", "known_error": "In our tests on 11 semiconductors with no atom heavier than tellurium, r²SCAN's split-off energies were typically 5% under the measured ones (in Carrier and Wei, arXiv:cond-mat/0403409), while its gaps are usually too narrow, and its spin splittings have had only one test against measurement (Sakano et al., arXiv:1205.3005)."}, "notes": ["The bands, and so the gap, were made self-consistent with spin–orbit coupling, with no atom moved.", "The crystal has an inversion, which with time reversal keeps every level twofold, so no band's spins are split.", "Coordinates of k are in the reciprocal axes of the conventional cell.", "The remaining notes are on the crystal's structure and ground state.", "With spin–orbit coupling a gap in r²SCAN is usually too narrow, so it needn't be nearer the real one than the gap without."], "caution": "The crystal's structure or ground state is in some doubt; see the notes after the results.", "values": {"r²SCAN_gap_without_the_coupling_eV": 3.38, "r²SCAN_gap_with_the_coupling_eV": 3.16, "valence_top_at": "Γ", "conduction_bottom_at": "near k = (0.58, 0.25, −0.25)", "valence_spin_splitting_meV": 0, "valence_spin_splitting_coefficient_α_eV_Å": 0, "conduction_spin_splitting_meV": 0, "conduction_spin_splitting_coefficient_α_eV_Å": 0}, "structure": {"cell": {"a": 21.457, "b": 5.57, "c": 12.953, "beta": 124.2}, "sites": [["Bi", "8f", 0.2227, 0.1726, 0.3443], ["W", "4e", 0, 0.3605, 0.25], ["W", "8f", 0.1276, 0.145, 0.9646], ["Te", "8f", 0.0936, 0.303, 0.6555], ["O", "8f", 0.0436, 0.343, 0.8763], ["O", "8f", 0.0476, 0.1548, 0.3753], ["O", "8f", 0.0848, 0.4173, 0.2391], ["O", "8f", 0.1202, 0.111, 0.794], ["O", "8f", 0.1256, 0.0644, 0.0971], ["O", "8f", 0.1964, 0.3722, 0.0295], ["O", "8f", 0.1925, 0.3943, 0.7183], ["O", "8f", 0.1953, 0.1145, 0.4909]], "relaxed_in": "r²SCAN", "starting_structure": "a calculated one from the Materials Project"}, "ground_state": {"method": "r²SCAN", "program": "dft", "energy_above_hull_meV_per_atom": 0, "magnetic_order": "none"}, "notes_on_the_results": {"notes": ["Without the coupling, neither edge is a threefold level that lies clear of the other bands, so no split-off energy is given.", "The remaining notes are on the crystal's structure and ground state.", "The ground state's band edges weren't searched for again with spin–orbit coupling, so its gap with that may be too wide.", "Without spin–orbit coupling, a wide gap in r²SCAN of an oxide of Bi is typically within about 10% of the measured edge of absorption."]}, "run_times": {"this_property": ["r²SCAN+SOC single point with band energies (46 atoms, 24 k-points, with a search for the band edges over many further k-points): 72 s on 16 vCPUs (AMD EPYC)."]}}